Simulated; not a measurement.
{"series": "Crystals of Zn2 with 2 ligands bound by 2 S, 2 ligands bound by 2 S to 2 metal atoms", "what_changes": "the ligands, or the crystal's form", "about": "These values are gathered from the members' own records, and the series may have further members that aren't given here. A pair of members is compared in the methods that have both. The methods disagree on it if two put it in opposite orders, each by more than any stated margin, and it's otherwise too close to tell if one is within that margin. Signs are counted likewise. A percentage is null where the mean size is within the margin. Agreement between methods doesn't show that they're right.", "quantities": [{"quantity": "the static energy of sublimation, in kJ/mol", "methods_and_checks": ["Plane-wave PAW DFT in VASP 6.6.1, at 520 eV, without spin–orbit coupling. rev-vdW-DF2 relaxed the crystal, with its cell and in its starting symmetry unless a mode at Γ proved clearly unstable, and the free molecule. r²SCAN-D4, r²SCAN+rVV10 and, in all but the dearest crystals, PBE0-D4 are single points on those structures. The compound is taken to stay this crystal and to evaporate whole: melting, other crystal forms, the loss of a ligand and decomposition weren't calculated, so a value doesn't show that it can be sublimed. In a check against measurements, rev-vdW-DF2 met our marks for enthalpies and temperatures, but missed our mark for changes between like compounds. They're mostly halides, carbonyls, cyclopentadienyls and β-diketonates, with no amide or alkoxide. Some vibrations, single points and gases' shapes were redone after its first scores. On 69 measured crystals the enthalpy's mean error was 13% in rev-vdW-DF2, 13% in r²SCAN-D4, 19% in r²SCAN+rVV10 and 11% in PBE0-D4, with biases of +8%, +3%, +17% and +3%. Part of that is the measurements', as two of one compound differ by 13% on average, in the 39 that have several. In rev-vdW-DF2 the change between 92 like pairs was off by 14 kJ/mol (81% of its mean size), with the right sign in 40 of the 53 changes of 10 kJ/mol or more. On 29, the kelvins at which a measured pressure is reached were off by 8%, 12%, 8% and 12%, in that order of methods, and the pressures by a mean 1.0, 1.6, 1.0 and 1.7 powers of ten. For the 16 metal-organics, hypothetical packings included, log10 of the calculated pressure over the measured one averaged +1.2, +1.9, +0.1 and +2.4, and 9 M(acac)3's entropies of sublimation were 12 to 20% too high, which r²SCAN+rVV10's high enthalpies offset. Hypothetical packings were off by 24% in 25 enthalpies and 15% in 6 temperatures, in rev-vdW-DF2. The worst temperature, ZrBr4's, was off by -44%."], "members": [{"member": "Zn2(S2CNEt2)4 (S2CNEt2 is CCN(CC)C(=S)[S-]) in P2_1/c, COD 8101293", "rev-vdW-DF2": 255.7, "r²SCAN-D4": 227.5, "r²SCAN+rVV10": 259.1, "PBE0-D4": 224.5}, {"member": "Zn2(C6H10NS2)4 (C6H10NS2 is S=C([S-])N1CCCCC1) in P-1, COD 2209178", "rev-vdW-DF2": 275.0, "r²SCAN-D4": 243.9, "r²SCAN+rVV10": 278.3, "PBE0-D4": 243.1}, {"member": "Zn2(C6H12NS2)4 (C6H12NS2 is CCN(C(=S)[S-])C(C)C) in P2_1/c, COD 2200069", "rev-vdW-DF2": 256.7, "r²SCAN-D4": 225.9, "r²SCAN+rVV10": 259.8, "PBE0-D4": 223.4}, {"member": "Zn2(C7H12NS2)4 (C7H12NS2 is CC1CCN(C(=S)[S-])CC1) in P-1, COD 2207881", "rev-vdW-DF2": 279.7, "r²SCAN-D4": 247.3, "r²SCAN+rVV10": 279.4, "PBE0-D4": 251.2}, {"member": "Zn2(C7H12NS2)4 (C7H12NS2 is S=C([S-])N1CCCCCC1) in P2_1/c, COD 7063310", "rev-vdW-DF2": 296.7, "r²SCAN-D4": 259.8, "r²SCAN+rVV10": 298.6, "PBE0-D4": 257.6}, {"member": "Zn2(C7H14NS2)4 (C7H14NS2 is CCCCCCNC(=S)[S-]) in P-1, COD 7007518", "rev-vdW-DF2": 366.6, "r²SCAN-D4": 325.7, "r²SCAN+rVV10": 369.7, "PBE0-D4": 322.2}, {"member": "Zn2(C7H14NS2)4 (C7H14NS2 is CCCCN(CC)C(=S)[S-]) in Pbca, COD 2200169", "rev-vdW-DF2": 272.7, "r²SCAN-D4": 241.3, "r²SCAN+rVV10": 277.4, "PBE0-D4": 235.3}, {"member": "Zn2(C9H18NS2)4 (C9H18NS2 is CCCCN(CCCC)C(=S)[S-]) in P2_1/c, COD 2202451", "rev-vdW-DF2": 323.1, "r²SCAN-D4": 281.5, "r²SCAN+rVV10": 322.3, "PBE0-D4": 277.4}], "agreement": {"margin": 2.0, "all methods": {"on_each_member's_sign": {"agree": 8, "disagree": 0}, "on_each_pair's_order": {"agree": 24, "disagree": 0, "too_close_to_tell": 4}}, "r²SCAN-D4 against rev-vdW-DF2": {"on_each_member's_sign": {"agree": 8, "disagree": 0}, "on_each_pair's_order": {"agree": 27, "disagree": 0, "too_close_to_tell": 1}, "mean_difference": -34.2, "mean_absolute_difference_as_percent_of_the_mean_size": 11.7, "mean_absolute_difference_in_changes_between_members_as_percent_of_their_mean_size": 13.7}, "r²SCAN+rVV10 against rev-vdW-DF2": {"on_each_member's_sign": {"agree": 8, "disagree": 0}, "on_each_pair's_order": {"agree": 24, "disagree": 0, "too_close_to_tell": 4}, "mean_difference": 2.3, "mean_absolute_difference_as_percent_of_the_mean_size": 0.9, "mean_absolute_difference_in_changes_between_members_as_percent_of_their_mean_size": 5.2}, "PBE0-D4 against rev-vdW-DF2": {"on_each_member's_sign": {"agree": 8, "disagree": 0}, "on_each_pair's_order": {"agree": 27, "disagree": 0, "too_close_to_tell": 1}, "mean_difference": -36.4, "mean_absolute_difference_as_percent_of_the_mean_size": 12.5, "mean_absolute_difference_in_changes_between_members_as_percent_of_their_mean_size": 17.9}}}, {"quantity": "the temperature at which the crystal's vapour pressure is 133 Pa, in K", "methods_and_checks": ["Plane-wave PAW DFT in VASP 6.6.1, at 520 eV, without spin–orbit coupling. rev-vdW-DF2 relaxed the crystal, with its cell and in its starting symmetry unless a mode at Γ proved clearly unstable, and the free molecule. r²SCAN-D4, r²SCAN+rVV10 and, in all but the dearest crystals, PBE0-D4 are single points on those structures. The compound is taken to stay this crystal and to evaporate whole: melting, other crystal forms, the loss of a ligand and decomposition weren't calculated, so a value doesn't show that it can be sublimed. Every method shares rev-vdW-DF2's harmonic vibrations. The crystal has no thermal expansion or disorder, which overstates the entropy of sublimation and the pressure. The gas is ideal, with one conformer and any mirror image. Above its melting point the real pressure is the liquid's, which is lower. In a check against measurements, rev-vdW-DF2 met our marks for enthalpies and temperatures, but missed our mark for changes between like compounds. They're mostly halides, carbonyls, cyclopentadienyls and β-diketonates, with no amide or alkoxide. Some vibrations, single points and gases' shapes were redone after its first scores. On 69 measured crystals the enthalpy's mean error was 13% in rev-vdW-DF2, 13% in r²SCAN-D4, 19% in r²SCAN+rVV10 and 11% in PBE0-D4, with biases of +8%, +3%, +17% and +3%. Part of that is the measurements', as two of one compound differ by 13% on average, in the 39 that have several. In rev-vdW-DF2 the change between 92 like pairs was off by 14 kJ/mol (81% of its mean size), with the right sign in 40 of the 53 changes of 10 kJ/mol or more. On 29, the kelvins at which a measured pressure is reached were off by 8%, 12%, 8% and 12%, in that order of methods, and the pressures by a mean 1.0, 1.6, 1.0 and 1.7 powers of ten. For the 16 metal-organics, hypothetical packings included, log10 of the calculated pressure over the measured one averaged +1.2, +1.9, +0.1 and +2.4, and 9 M(acac)3's entropies of sublimation were 12 to 20% too high, which r²SCAN+rVV10's high enthalpies offset. Hypothetical packings were off by 24% in 25 enthalpies and 15% in 6 temperatures, in rev-vdW-DF2. The worst temperature, ZrBr4's, was off by -44%."], "members": [{"member": "Zn2(S2CNEt2)4 (S2CNEt2 is CCN(CC)C(=S)[S-]) in P2_1/c, COD 8101293", "rev-vdW-DF2": 502.0, "r²SCAN-D4": 456.0, "r²SCAN+rVV10": 513.0, "PBE0-D4": 462.0}, {"member": "Zn2(C6H12NS2)4 (C6H12NS2 is CCN(C(=S)[S-])C(C)C) in P2_1/c, COD 2200069", "rev-vdW-DF2": 511.0, "r²SCAN-D4": 462.0, "r²SCAN+rVV10": 522.0, "PBE0-D4": 467.0}], "agreement": {"margin": 5.0, "all methods": {"on_each_member's_sign": {"agree": 2, "disagree": 0}, "on_each_pair's_order": {"agree": 0, "disagree": 0, "too_close_to_tell": 1}}, "r²SCAN-D4 against rev-vdW-DF2": {"on_each_member's_sign": {"agree": 2, "disagree": 0}, "on_each_pair's_order": {"agree": 1, "disagree": 0}, "mean_difference": -47.5, "mean_absolute_difference_as_percent_of_the_mean_size": 9.4, "mean_absolute_difference_in_changes_between_members_as_percent_of_their_mean_size": 33.3}, "r²SCAN+rVV10 against rev-vdW-DF2": {"on_each_member's_sign": {"agree": 2, "disagree": 0}, "on_each_pair's_order": {"agree": 1, "disagree": 0}, "mean_difference": 11.0, "mean_absolute_difference_as_percent_of_the_mean_size": 2.2, "mean_absolute_difference_in_changes_between_members_as_percent_of_their_mean_size": 0.0}, "PBE0-D4 against rev-vdW-DF2": {"on_each_member's_sign": {"agree": 2, "disagree": 0}, "on_each_pair's_order": {"agree": 0, "disagree": 0, "too_close_to_tell": 1}, "mean_difference": -42.0, "mean_absolute_difference_as_percent_of_the_mean_size": 8.3, "mean_absolute_difference_in_changes_between_members_as_percent_of_their_mean_size": 44.4}}}]}